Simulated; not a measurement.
{"formula": "ScPdSb", "space_group": "F-43m", "property": "surface energy and band edges", "of": {"face": "(1 1 0)", "termination": "ScPdSb, with ScPdSb at 2.24 Å beneath it as cut"}, "method": {"name": "r²SCAN on a slab, with HSE06 for the band edges that are marked so", "program": "dft", "known_error": "In our tests on ten faces, ionisation energies were on average 0.4 eV off in HSE06 and 0.8 in r²SCAN, and up to 1.1 and 1.7 too low (MgO), and seven faces' affinities 0.3 and 0.4 eV off on average, and up to 0.9 and 1.2; the surface energy is untested."}, "notes": ["The cut breaks 14.1 Sc–Sb (3.17 Å), 7.0 Pd–Sb (2.75 Å) and 7.0 Sc–Pd (2.75 Å) bonds per nm², for the two new faces together.", "The slab is bare and stoichiometric. A learned potential (PET-OMat) chose its cut and starting positions, from which r²SCAN relaxed it, with its middle held. A reconstruction may have been missed.", "The values leave out spin–orbit coupling."], "caution": "The crystal's structure or ground state is in some doubt; see the notes after the results.", "structure": {"cell": {"a": 6.342}, "sites": [["Sc", "4a", 0, 0, 0], ["Pd", "4c", 0.25, 0.25, 0.25], ["Sb", "4b", 0.5, 0.5, 0.5]], "relaxed_in": "r²SCAN", "starting_structure": "a calculated one from the Materials Project", "slab": {"atoms": 30, "thickness_A": 22.4, "surface_cell": {"a": 4.48, "b": 6.34, "gamma": 90.0}}}, "values": {"surface_energy_J_per_m2": 1.32, "ionisation_energy_eV": 3.95, "electron_affinity_eV": 3.62, "ionisation_energy_hse06_eV": 3.94, "electron_affinity_hse06_eV": 3.47, "gap_at_face_eV": 0.33, "tensile_surface_stress_averaged_over_directions_N_per_m": 1.1, "outer_atoms_move_out_from_slab_middle_A": {"Sc": -0.14, "Pd": -0.16, "Sb": 0.13}}, "ground_state": {"method": "r²SCAN", "program": "dft", "energy_above_hull_meV_per_atom": 0, "magnetic_order": "none"}, "notes_on_the_results": {"notes": ["The remaining notes are on the crystal's structure and ground state.", "Without spin–orbit coupling, a narrow gap in r²SCAN of a compound of Sb, Te, Hg or Tl can be too wide as well as too narrow."]}, "run_times": {"this_property": ["The learned potential PET-OMat, first guess at the structure, which DFT may not use (3 atoms): 12 s on 4 vCPUs (Intel Xeon).", "The learned potential PET-OMat, screening and relaxations of candidate slabs, 3 runs (at most 128 atoms): from 20 s (1 face) to 58 s (8 faces) on 16 vCPUs (Intel Xeon), summing to 1.8 min.", "r²SCAN relaxation in a fixed cell, 10 runs (cell with vacuum): from 13 s (12 atoms, 81 k-points, 4 steps) to 67 s (42 atoms, 36 k-points, 3 steps) on 16 vCPUs (AMD EPYC), summing to 5.2 min.", "r²SCAN relaxation in a fixed cell (12 atoms, 25 k-points, cell with vacuum, 4 steps): 27 s on 4 vCPUs (AMD EPYC).", "r²SCAN single point, 14 runs: from 11 s (3 atoms, 539 k-points) to 76 s (21 atoms, 35 k-points, cell with vacuum) on 4 vCPUs (AMD EPYC), summing to 9.7 min.", "r²SCAN single point, 8 runs (cell with vacuum): from 24 s (18 atoms, 169 k-points) to 73 s (42 atoms, 81 k-points) on 16 vCPUs (AMD EPYC), summing to 5.6 min.", "r²SCAN single point with band energies, 2 runs (cell with vacuum): 56 s (30 atoms, 35 k-points, bands at 26 k-points) and 1.7 min (42 atoms, 81 k-points, bands at 16 k-points) on 16 vCPUs (AMD EPYC).", "r²SCAN single point with band energies, 2 runs (3 atoms, bands at 1 k-point): 6 s (6×6×6 k-mesh) and 6 s (7×7×7 k-mesh) on 4 vCPUs (AMD EPYC).", "HSE06 single point with band energies (3 atoms, 6×6×6 k-mesh, bands at 1 k-point): 21 s on 16 vCPUs (AMD EPYC).", "HSE06 single point, 3 runs (cell with vacuum): from 78 s (12 atoms, 25 k-points) to 4.2 min (15 atoms, 25 k-points) on 16 vCPUs (AMD EPYC), summing to 9.6 min.", "HSE06 single point (30 atoms, 16 k-points, cell with vacuum): 2.9 min on 16 vCPUs (AMD EPYC).", "Together these used 8.2 vCPU-hours.", "These runs were for 4 cuts of its faces together."]}}